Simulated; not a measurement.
{"material": "amorphous SiO₂/largely crystalline HfO₂ with an oxide layer of 50% Ba and 50% In", "family": "dipole layers between amorphous silica and largely crystalline hafnia", "design": {"dopant": "In", "codopant": "Ba", "share": 50}, "added_cations_1e14_per_cm2": {"Ba": 3.63, "In": 3.63}, "method": "Learned potentials made this structure. NEP89 quenched the two films, and PET-MAD relaxed them, and then, with every mass set to 25 u, melted the middle of the stack at 5000 K, held it at 3200 K for 4.5 ps, cooled it to 1400 K in 9 ps and then to 100 K, and relaxed it. r²SCAN at 500 eV (PAW, Γ point, dipole correction) then relaxed it for up to 12 steps, towards 0.12 eV/Å. Atoms tagged 0 stayed where the potentials put them, and those tagged 2 moved as one body. The undoped stacks' and crystalline oxides' values were calculated beforehand in the DFT code, with the same PAW files. A threshold shift is the vacuum step of a blank, which is the same stack with a layer of HfO₂, less this stack's.", "check_against_measurements": "This method missed its check: for six elements, differences between mean shifts were 0.32 V off, where 0.25 was allowed and predicting no change gives 0.44. That supports a large change's direction, and not its size. The other quantities are unchecked. No measured shift was compared for Ba. No measured shift was compared for In.", "limits": "There is no silicon channel, gate metal or fixed charge, and the layer was put at the interface by hand. The potentials have no explicit long-range electrostatics. PET-MAD's energies favour large dipoles more than r²SCAN's do, so it probably exaggerates differences between layers. The slab's free faces can set its gap. The melt's height is fixed by an assumed volume for each oxide, which the added thickness mostly repeats.", "note": "This is one small glass. Its step scatters from glass to glass by 0.6 to 1.2 V, depending on the layer, so only the mean of many is a prediction. A state's shares are as the DFT code divides it among the atoms, and another division would give other shares.", "zero_of_the_shifts": "The blank only adds HfO₂ to HfO₂, which should shift nothing, yet its vacuum step lies 0.26 ± 0.05 V from that of the stack with no layer, for an unknown cause. So the zero of these shifts is unsure by about that much, and those from the blank were mostly more negative than the measured ones.", "threshold_shift_of_all_cells_V": {"mean": -0.942, "standard_error": 0.076, "cells": 127, "mean_from_the_stack_with_no_layer": -0.672}, "r2SCAN": {"vacuum_step_hafnia_less_silica_eV": -0.344, "slab_gap_eV": 2.443, "highest_filled_state_shares": {"O": 0.44, "Si": 0.01, "Hf": 0.02, "Ba": 0.01, "In": 0.51}, "lowest_empty_state_shares": {"O": 0.57, "Si": 0.03, "Hf": 0.04, "Ba": 0.03, "In": 0.33}, "threshold_shift_V": -1.274, "largest_force_left_eV_per_angstrom": 0.536, "dopants": {"Ba": {"effective_coordination_number": 5.45, "oxygen_bond_angstrom": 2.734, "share_of_its_oxygens_on_Si": 0.58, "share_of_its_oxygens_on_Hf": 0.42}, "In": {"effective_coordination_number": 3.7, "oxygen_bond_angstrom": 2.136, "share_of_its_oxygens_on_Si": 0.5, "share_of_its_oxygens_on_Hf": 0.33}}, "Si_O_Si_bridges": 40, "oxygens_on_one_Si": 16, "O_O_bonds": 1}, "structure_from_the_learned_potentials": {"cell_angstrom": [10.5, 10.5, 29.0], "elements": "O O O O Si O Si O O O O O Si O O Si Si Si O Si Si O O O Si O Si O O Si O O O Si O O O O O Si Si O O Si O O O O O Si Si O O O O O O Si Si O Si O O O Si Si O O Si O O Si O O Hf Hf O O O O O O O O O Hf Hf O Hf O Hf Hf Hf Hf O O Hf O Hf O O O O O O O O Hf Hf O Hf Hf Hf O O O Hf O O O O O O Hf O Hf O O O O O O Hf Hf O O O Hf O O O O Hf Hf O O O Ba In Ba O O In O O Ba Ba O In O In O", "tags": "101100001101111010111001000011101101111100010001011101000000111001010010112112121122211212111222212212111212222211222221211211111212212111122212111111111111111111", "positions_angstrom": [[6.522, 7.222, 10.608], [8.443, 6.073, 7.692], [5.749, 0.079, 11.922], [8.183, 7.293, 12.806], [9.724, 2.888, 8.173], [2.887, 0.908, 7.877], [4.263, 3.494, 6.845], [10.034, 6.24, 5.682], [0.809, 9.056, 9.984], [1.536, 7.663, 12.014], [4.219, 4.968, 6.178], [6.636, 1.985, 16.869], [3.502, 1.783, 9.121], [4.958, 6.584, 8.674], [5.981, 4.101, 15.32], [7.697, 0.242, 5.703], [1.955, 1.499, 11.774], [8.454, 5.959, 6.058], [4.468, 8.722, 10.363], [5.541, 3.09, 16.482], [6.836, 1.224, 12.338], [3.634, 6.554, 8.04], [2.22, 6.694, 5.876], [0.349, 1.762, 11.617], [1.938, 1.7, 6.791], [7.77, 4.581, 5.468], [6.352, 8.117, 5.962], [4.83, 7.526, 5.818], [8.912, 6.219, 10.395], [5.347, 10.092, 10.418], [7.409, 4.292, 9.536], [3.028, 2.708, 6.089], [8.915, 8.79, 8.835], [8.651, 5.282, 9.081], [8.655, 2.882, 6.985], [9.333, 1.875, 9.387], [7.021, 5.139, 12.013], [6.996, 1.433, 13.896], [2.543, 2.16, 10.364], [9.39, 1.892, 11.02], [7.491, 9.409, 8.346], [9.236, 10.458, 5.259], [0.541, 7.594, 7.776], [1.086, 9.133, 11.657], [6.641, 9.567, 5.23], [3.904, 3.24, 8.437], [10.012, 4.357, 8.808], [6.742, 9.876, 9.659], [6.643, 8.289, 7.545], [4.923, 7.13, 10.302], [7.351, 3.83, 11.132], [4.062, 6.117, 11.161], [7.672, 0.173, 7.337], [10.308, 9.687, 12.473], [0.144, 10.117, 7.544], [0.609, 8.67, 5.375], [5.844, 3.1, 6.674], [0.024, 8.908, 8.624], [0.727, 7.261, 6.176], [7.322, 1.73, 5.15], [2.969, 7.005, 16.335], [2.544, 2.242, 13.046], [4.01, 5.766, 16.357], [1.306, 0.767, 5.619], [0.179, 10.134, 5.914], [7.692, 6.566, 11.505], [0.671, 2.4, 7.592], [1.799, 6.659, 15.311], [3.73, 6.478, 6.442], [7.495, 7.1, 5.416], [4.679, 0.857, 9.674], [7.357, 3.101, 6.057], [10.314, 5.452, 20.142], [2.329, 1.84, 19.934], [7.439, 7.144, 23.422], [1.239, 3.62, 19.721], [7.585, 5.434, 19.95], [8.587, 1.894, 23.849], [2.74, 3.645, 18.285], [8.913, 3.645, 22.036], [7.604, 1.847, 19.85], [10.317, 8.861, 20.211], [3.336, 5.39, 23.847], [0.939, 3.641, 21.844], [0.9, 8.893, 23.802], [1.198, 0.153, 19.71], [9.073, 1.93, 18.321], [8.588, 8.892, 23.85], [6.541, 3.638, 19.72], [6.188, 3.646, 21.837], [3.856, 8.955, 18.391], [3.765, 1.821, 18.406], [1.206, 7.121, 19.732], [7.439, 3.644, 23.423], [3.342, 8.897, 23.846], [6.146, 8.895, 23.791], [4.778, 8.896, 22.316], [7.852, 7.24, 18.165], [10.03, 8.894, 22.327], [3.342, 1.894, 23.845], [5.061, 8.912, 20.18], [3.658, 3.644, 22.029], [9.008, 5.581, 16.349], [2.551, 0.203, 18.007], [7.846, 10.473, 18.05], [3.663, 7.144, 22.036], [9.3, 1.651, 16.25], [4.778, 1.896, 22.316], [7.442, 0.143, 23.423], [0.898, 1.895, 23.804], [10.03, 1.895, 22.328], [2.192, 3.642, 23.426], [6.458, 0.15, 19.688], [4.101, 2.315, 16.382], [8.911, 7.147, 22.031], [6.142, 5.395, 23.794], [2.192, 7.144, 23.427], [6.189, 7.142, 21.835], [0.941, 7.147, 21.843], [5.068, 5.326, 20.157], [3.662, 0.147, 22.029], [10.386, 7.241, 18.153], [7.963, 3.706, 18.22], [2.197, 0.144, 23.428], [5.058, 0.074, 18.225], [6.472, 7.186, 19.764], [10.423, 3.648, 18.214], [10.304, 1.868, 20.118], [5.066, 1.966, 20.06], [0.894, 5.398, 23.795], [2.493, 6.973, 17.964], [8.584, 5.397, 23.846], [4.776, 5.394, 22.318], [3.839, 5.35, 18.505], [6.146, 1.897, 23.79], [2.341, 8.859, 19.779], [2.349, 5.45, 19.968], [9.055, 5.372, 18.465], [5.096, 7.198, 18.298], [8.915, 0.144, 22.037], [0.94, 0.143, 21.847], [6.19, 0.143, 21.837], [9.043, 8.915, 18.616], [10.026, 5.397, 22.322], [2.179, 10.377, 11.782], [10.37, 0.059, 18.214], [8.867, 3.375, 11.474], [1.664, 6.001, 10.292], [8.94, 8.953, 13.726], [4.198, 4.092, 13.431], [7.354, 9.158, 15.011], [5.326, 3.858, 18.011], [7.492, 0.518, 15.789], [10.14, 8.902, 15.467], [6.318, 2.661, 11.595], [1.22, 0.456, 15.676], [6.474, 6.803, 15.883], [7.613, 8.932, 20.058], [8.775, 3.588, 14.966], [8.27, 0.874, 11.612], [10.439, 6.971, 15.983], [3.626, 8.491, 16.322]]}, "structure_after_r2SCAN": {"cell_angstrom": [10.5, 10.5, 29.0], "elements": "O O O O Si O Si O O O O O Si O O Si Si Si O Si Si O O O Si O Si O O Si O O O Si O O O O O Si Si O O Si O O O O O Si Si O O O O O O Si Si O Si O O O Si Si O O Si O O Si O O Hf Hf O O O O O O O O O Hf Hf O Hf O Hf Hf Hf Hf O O Hf O Hf O O O O O O O O Hf Hf O Hf Hf Hf O O O Hf O O O O O O Hf O Hf O O O O O O Hf Hf O O O Hf O O O O Hf Hf O O O Ba In Ba O O In O O Ba Ba O In O In O", "tags": "101100001101111010111001000011101101111100010001011101000000111001010010112112121122211212111222212212111212222211222221211211111212212111122212111111111111111111", "positions_angstrom": [[6.52, 7.306, 10.518], [8.443, 6.073, 7.692], [5.684, 0.164, 11.889], [8.189, 7.485, 12.671], [9.724, 2.888, 8.173], [2.887, 0.908, 7.877], [4.263, 3.494, 6.845], [10.034, 6.24, 5.682], [1.047, 9.007, 9.834], [1.26, 7.898, 12.157], [4.219, 4.968, 6.178], [7.121, 2.454, 16.676], [3.477, 1.803, 9.106], [4.97, 6.634, 8.645], [6.932, 4.503, 14.765], [7.697, 0.242, 5.703], [1.902, 1.647, 11.738], [8.454, 5.959, 6.058], [4.456, 8.794, 10.311], [6.321, 3.662, 15.968], [6.661, 1.406, 12.288], [3.634, 6.554, 8.04], [2.22, 6.694, 5.876], [0.295, 1.932, 11.657], [1.938, 1.7, 6.791], [7.77, 4.581, 5.468], [6.352, 8.117, 5.962], [4.83, 7.526, 5.818], [8.928, 6.262, 10.353], [5.343, 10.153, 10.388], [7.374, 4.362, 9.449], [3.028, 2.708, 6.089], [8.924, 8.811, 8.875], [8.667, 5.296, 9.066], [8.655, 2.882, 6.985], [9.322, 1.875, 9.397], [6.996, 5.248, 11.913], [6.656, 1.809, 13.804], [2.453, 2.185, 10.287], [9.328, 1.943, 11.035], [7.491, 9.409, 8.346], [9.236, 10.458, 5.259], [0.541, 7.594, 7.776], [1.007, 9.29, 11.478], [6.641, 9.567, 5.23], [3.904, 3.24, 8.437], [10.012, 4.357, 8.808], [6.748, 9.935, 9.646], [6.643, 8.289, 7.545], [4.914, 7.208, 10.248], [7.279, 3.92, 11.037], [4.029, 6.245, 11.132], [7.672, 0.173, 7.337], [10.044, 9.876, 11.68], [0.144, 10.117, 7.544], [0.609, 8.67, 5.375], [5.844, 3.1, 6.674], [0.024, 8.908, 8.624], [0.727, 7.261, 6.176], [7.322, 1.73, 5.15], [3.622, 7.44, 15.657], [2.553, 2.389, 12.972], [4.647, 6.182, 15.64], [1.306, 0.767, 5.619], [0.179, 10.134, 5.914], [7.697, 6.664, 11.421], [0.671, 2.4, 7.592], [2.448, 7.081, 14.645], [3.73, 6.478, 6.442], [7.495, 7.1, 5.416], [4.667, 0.913, 9.66], [7.357, 3.101, 6.057], [11.028, 5.936, 19.443], [3.066, 2.278, 19.234], [8.164, 7.621, 22.727], [1.984, 4.079, 19.038], [8.301, 5.911, 19.281], [9.312, 2.372, 23.155], [3.526, 4.112, 17.676], [9.638, 4.123, 21.342], [8.344, 2.313, 19.231], [11.017, 9.327, 19.492], [4.062, 5.868, 23.153], [1.664, 4.119, 21.149], [1.625, 9.371, 23.108], [1.906, 0.62, 19.012], [9.77, 2.412, 17.696], [9.313, 9.37, 23.155], [7.273, 4.112, 19.039], [6.913, 4.124, 21.142], [4.54, 9.402, 17.692], [4.49, 2.244, 17.697], [1.891, 7.592, 19.028], [8.164, 4.122, 22.729], [4.068, 9.375, 23.152], [6.872, 9.373, 23.096], [5.504, 9.374, 21.622], [8.554, 7.686, 17.492], [10.756, 9.372, 21.633], [4.067, 2.372, 23.151], [5.77, 9.391, 19.487], [4.383, 4.122, 21.334], [9.704, 5.981, 15.692], [3.246, 0.67, 17.286], [8.541, 10.943, 17.411], [4.388, 7.622, 21.342], [9.734, 2.16, 15.601], [5.503, 2.374, 21.622], [8.167, 0.62, 22.728], [1.623, 2.373, 23.11], [10.755, 2.373, 21.634], [2.917, 4.12, 22.732], [7.16, 0.626, 19.004], [4.82, 3.014, 15.749], [9.636, 7.625, 21.337], [6.867, 5.872, 23.099], [2.917, 7.622, 22.733], [6.914, 7.62, 21.14], [1.666, 7.624, 21.148], [5.78, 5.837, 19.511], [4.387, 0.624, 21.335], [11.099, 7.716, 17.401], [8.72, 4.182, 17.576], [2.922, 0.621, 22.734], [5.756, 0.478, 17.51], [7.175, 7.657, 19.081], [11.18, 4.085, 17.526], [11.046, 2.329, 19.442], [5.784, 2.444, 19.339], [1.619, 5.876, 23.1], [3.18, 7.413, 17.285], [9.31, 5.874, 23.152], [5.501, 5.871, 21.624], [4.536, 5.859, 17.884], [6.871, 2.374, 23.096], [3.04, 9.324, 19.076], [3.048, 5.936, 19.32], [9.769, 5.862, 17.799], [5.776, 7.669, 17.617], [9.64, 0.622, 21.342], [1.666, 0.621, 21.153], [6.915, 0.621, 21.142], [9.743, 9.364, 17.898], [10.751, 5.875, 21.628], [2.074, 10.507, 11.836], [11.066, 0.539, 17.507], [8.781, 3.446, 11.387], [1.563, 6.065, 10.566], [9.018, 9.331, 13.277], [4.441, 4.299, 13.481], [7.569, 9.681, 14.607], [6.137, 4.618, 17.341], [7.867, 1.029, 15.397], [10.417, 9.314, 14.888], [6.198, 2.77, 11.396], [1.725, 0.761, 15.054], [7.109, 7.142, 15.276], [8.324, 9.398, 19.358], [9.615, 4.1, 14.362], [8.167, 1.028, 11.731], [11.049, 7.409, 15.162], [4.25, 8.931, 15.637]]}, "run_times": ["melt and quench of 2 cells with the learned potential PET-MAD, 64 runs (162 atoms): 2,210 to 11,181 s each on 4 vCPUs (AMD EPYC, Intel Xeon).", "r²SCAN relaxation, 127 runs (162 atoms): 112 to 1,257 s each on 16 vCPUs (AMD EPYC, Intel Xeon).", "HSE06 single point, 4 runs (162 atoms): 539 to 985 s each on 16 vCPUs (AMD EPYC, Intel Xeon)."]}